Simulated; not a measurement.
{"formula": "YAgMgTe3", "space_group": "P2_1/m", "property": "band gap under pressure", "method": {"name": "r²SCAN+rVV10, from cells of slightly less and more volume with the shape and atoms relaxed, at 0 K", "program": "dft", "known_error": "In our tests of r²SCAN on nine mostly stiff crystals without moments, the gap's dE/d ln V was on average 1.0 eV from the measured one and its dE/dP 7 meV per GPa, though a soft crystal's error per GPa can be many times that."}, "notes": ["The slopes leave out spin–orbit coupling, which can change them.", "The remaining notes are on the crystal's structure and ground state.", "r²SCAN+rVV10 puts Cu's and Ag's filled d levels too high, so such a compound's gap is typically 0.6 to 1.1 eV too narrow, and can close.", "With spin–orbit coupling a gap in r²SCAN+rVV10 is usually too narrow, so it needn't be nearer the real one than the gap without."], "values": {"gap_slope_with_pressure_meV_per_GPa": -46.0, "gap_slope_with_log_volume_eV": 2.14, "least_direct_gap_slope_with_log_volume_eV": 2.35, "hydrostatic_bulk_modulus_GPa": 46.6}, "structure": {"cell": {"a": 8.394, "b": 4.189, "c": 9.517, "beta": 103.34}, "sites": [["Ag", "2e", 0.0858, 0.25, 0.0785], ["Y", "2e", 0.1922, 0.25, 0.7458], ["Mg", "2e", 0.667, 0.25, 0.6679], ["Te", "2e", 0.0859, 0.25, 0.3707], ["Te", "2e", 0.5834, 0.25, 0.3547], ["Te", "2e", 0.7197, 0.25, 0.9936]], "relaxed_in": "r²SCAN+rVV10", "starting_structure": "a calculated one from the Alexandria database"}, "ground_state": {"method": "r²SCAN+rVV10", "program": "dft", "energy_above_hull_meV_per_atom": 47, "band_gap_eV": 0.75, "band_gap_with_spin_orbit_eV": 0.58, "magnetic_order": "none"}, "notes_on_the_results": {"notes": ["With 2% less and more volume (steps of 0.02 in ln V), and the shape and atoms relaxed, the pressure changes by +0.97 and −0.89 GPa, which is a bulk modulus of 46.6 GPa. Each 1% of volume changes a by 0.51%, b by 0.25% and c by 0.20%, and the angles too.", "The r²SCAN+rVV10 gap changes by −44 meV when squeezed and by +41 meV when stretched, so dE/d ln V is 2.14 eV and dE/dP is −46.0 meV per GPa.", "The least direct gap changes by −49 meV when squeezed and by +45 meV when stretched, so its dE/d ln V is 2.35 eV and its dE/dP is −50.4 meV per GPa."]}, "run_times": {"this_property": ["r²SCAN+rVV10 relaxation in a fixed cell, 9 runs (12 atoms, 120 k-points): from 17 s (3 steps) to 29 s (6 steps) on 16 vCPUs (AMD EPYC), summing to 3.4 min.", "r²SCAN+rVV10 single point with band energies, 3 runs (12 atoms, 72 k-points): from 9 s (bands at 46 k-points) to 11 s (bands at 58 k-points) on 16 vCPUs (AMD EPYC), summing to 30 s.", "Together these used 62 vCPU-minutes."]}}